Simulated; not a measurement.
{"property": "core-level binding energies and their shifts (XPS)", "surface": "bare monoclinic ZrO₂(-111)", "species": "EtCOOH (propionic acid), after a reaction on the surface. It is split into C3H5O2 (bonded to the surface's Zr) and H (bonded to the surface's O). Within the adsorbate 1 O–H bond opened.", "structure_from": "r²SCAN+rVV10 in our DFT code relaxed it, after a search with a learned potential. That search was for the whole adsorbate and met this product on the way, so other products may lie lower, and the barrier to it wasn't calculated. In that functional it lies at -2.82 eV from the clean slab and the free adsorbate.", "series": ["Core levels of the products of the adsorption of the carboxylic acids, RCOOH, on bare monoclinic ZrO₂(-111), changing the group R", "Core levels of the products of the adsorption of ethyl compounds, EtX, on bare monoclinic ZrO₂(-111), changing the head group X", "Core levels of the products of the adsorption of EtCOOH on bare oxides, changing the oxide"], "slab": "The slab was cut from the bulk crystal, with 3 trilayers, of which the lowest is held. Its back is bare and relaxed. Here its cell has 74 O, 36 Zr, 3 C and 6 H in all, on 1.33 nm², which makes 0.75 of the added species per nm².", "definition": "A binding energy is the energy that takes one electron out of that atom's core shell, with the other electrons relaxed and the nuclei held, as in the main line of an X-ray photoelectron spectrum (XPS). It counts from the clean face's vacuum level, with the substrate's own lines held where they are on the clean face, as spectra are aligned in practice. A measured spectrum counts from the sample's Fermi level, and so lies several eV lower, so it's the distances between the lines here, the substrate's included, that compare with one. A shift is this line less the other, so that a positive one is a higher binding energy. Its initial-state part is the change in the depth of the shell's Kohn–Sham level without a hole, and its final-state part is the rest, which is negative where the hole is better screened. Satellites, multiplets and vibrations are left out.", "method": "Plane-wave PAW DFT in VASP 6.6.1, in r²SCAN, HSE06 and PBEsol, all on that one structure, with a cutoff of 450 eV, real-space projectors, Gaussian smearing of 0.05 eV, the Γ point, and the Coulomb kernel cut off across the vacuum. The PAW files are O, Zr_sv, C and H. Each energy is the difference of two self-consistent total energies, with and without the hole (ΔSCF). The hole is spherical and has no spin, and the rest of the core is frozen. The runs have no spin. The electron leaves the slab. Our own classical correction turns the thin slab, with a hole in every cell, into a thick solid with one hole. It treats the hole as a charge in a layered dielectric (after Komsa and Pasquarello, Phys. Rev. Lett. 110, 095505, 2013), whose permittivity is the slab's own answer to a field in r²SCAN. With a hole the bands' fillings are held, with few or no empty bands, so VASP's warnings of too few bands and of their order are expected. The energy is minimised until a step gains under 3 meV, or for at most 16 steps (twice, if those still gain over 30), in PBEsol from the ground state's orbitals, and then in each other functional from the last one's. That aims at the state which grows out of the ground state, though where the hole pulls an empty level down, electrons can drift into it. Charges are Bader's, from critic2, and count the hole's own. They're only a rough guide to a shift, since a hole makes its atom's basin swell, and the border between two atoms of one element moves easily. So a species' gain of Bader electrons overstates what the hole draws from the slab, most of all where its atom is bonded to the surface. A bond here is a distance within about 0.4 Å of the sum of two covalent radii.", "scale": "The calculation gives only differences, so each functional is made to match one measured line of each element, which no shift depends on: O 1s at 539.9 eV in H2O gas (as given by Ozaki et al., 2016); C 1s at 290.84 eV in CH4 gas (as given by Wang and Chong, 2025); Zr 3d5/2 at 178.8 eV from the Fermi level in zirconium (as given by the X-Ray Data Booklet), with HSE06 made to match r²SCAN on ZrCl4 gas instead. ", "known_errors": "Our lab check was on OH, water and small molecules on oxides, half of them on TiO₂. r²SCAN missed 14 measured shifts between two lines of one element in one sample by 0.30 eV on average, or 11% of their mean size (HSE06 by 0.31 eV and PBEsol by 0.29 eV), and by 1.1 at most, and had the right sign in 14 of the 14 of 0.2 eV or more. It missed 4 distances between lines of unlike elements by 0.34 eV on average, or 0.16% (HSE06 by 0.26 eV and PBEsol by 0.53 eV), and by 0.5 at most. That met our own marks. It had no case like this one, with such a species on this sort of substrate, so these values' errors may be larger. A transition metal's own line in a compound is less sure: r²SCAN missed 6 measured shifts of Ti, Cr, Fe and Co between gases by 0.45 eV on average, or 18% (HSE06 by 0.30 eV). The scale of Zr is set in a metallic crystal, and carries over to other materials less well. On such scales r²SCAN's binding energies of gases were off from measurements by -0.1 to +0.1 eV for Sn, -1.2 to -0.3 eV for Ti, -1.1 to -0.3 eV for Cr, +0.3 to +0.4 eV for Fe and +0.2 to +0.9 eV for Co (at most 0.3%), and no other element was tested. A distance between such a line and another element's has that error too, and shifts between like compounds should be surer. On the molecules by which we chose the PAW files, r²SCAN's shifts differed on average from those of all-electron PySCF, whose whole core relaxes, by 0.03 eV for O (2%; 8 molecules; 0.05 eV in the final-state part alone), 0.05 eV for C (1%; 10 molecules; 0.03 eV in the final-state part alone) and 0.05 eV for Zr (2%; 4 molecules; 0.05 eV in the final-state part alone). In tests on a few insulators and semiconductors, a line moved by 0.03 eV on average and 0.16 at most with the holes twice as far apart, at the same coverage (21 holes, in PBEsol); by 0.03 eV on average and 0.10 at most with a thicker slab (9 holes, in PBEsol); by 0.01 eV on average and 0.08 at most with a finer k-mesh (15 holes, in PBEsol); by 0.03 eV on average and 0.13 at most with a cutoff of 600 eV and exact projectors (9 holes, in r²SCAN). Between our thin slabs of one compound, the distance of the substrate's own lines from each other varies by up to about 0.4 eV (0.7 in SrTiO₃). No shift of a surface species from a free molecule was checked against measurements, and such a one also has the error of the face's vacuum level. The lines are for this coverage, and include the field of the species in the other cells. In three PBEsol tests outside metals, a quarter of the coverage moved a line by 0.14 to 0.37 eV, or 14 to 27% of the species' change to the vacuum level. A line also depends on its structure: bonds 0.02 Å shorter moved one molecule's Hf 4f by 0.22 eV.", "substrate": {"about": "Its own lines are of a hole on one atom near the clean slab's middle, which is only 4 Å under its outermost atoms, moved by their initial-state shifts to the mean of that element's atoms there.", "binding_energy_eV": {"Zr 3d5/2": {"r²SCAN": 186.73, "HSE06": 186.76, "PBEsol": 186.43}, "O 1s": {"r²SCAN": 535.15, "HSE06": 535.18, "PBEsol": 535.34}}, "standard_deviation_of_those_atoms'_levels_in_r²SCAN_eV": {"Zr": 0.09, "O": 0.29}, "electronic_permittivity_in_the_slab's_middle_in_r²SCAN": 4.9, "change_of_the_vacuum_level_from_the_clean_face's_in_r²SCAN_eV": -0.46}, "lines": [{"line": "O 1s", "atom": "O1", "which_is": "O in C3H5O2, bonded to C, and to Zr of the surface", "atoms_like_it_with_itself": 2, "bond_lengths_ang": {"C": [1.26], "surface Zr": [2.18]}, "height_over_the_clean_face's_outermost_heavy_atom_ang": 0.9, "binding_energy_eV": {"r²SCAN": 536.92, "HSE06": 536.91, "PBEsol": 536.98}, "shifts": [{"from": "the substrate's own line", "eV": {"r²SCAN": 1.77, "HSE06": 1.73, "PBEsol": 1.64}, "initial-state_part_in_r²SCAN_eV": 0.58, "final-state_part_in_r²SCAN_eV": 1.19}, {"from": "free EtCOOH's O bonded to C", "eV": {"r²SCAN": -1.14, "HSE06": -1.15, "PBEsol": -1.15}, "initial-state_part_in_r²SCAN_eV": 0.73, "final-state_part_in_r²SCAN_eV": -1.87}], "in_r²SCAN": {"bader_charge_without_and_with_the_hole_e": [-1.25, -0.73], "species'_gain_of_bader_electrons_with_the_hole": 0.21, "range_of_the_like_atoms'_initial-state_shifts_from_this_one_eV": [0.0, 0.2], "correction_for_the_hole's_images_already_included_eV": 2.48}}, {"line": "C 1s", "atom": "C2", "which_is": "C in C3H5O2, bonded to 2 O and C", "atoms_like_it_with_itself": 1, "bond_lengths_ang": {"O": [1.26, 1.28], "C": [1.5]}, "height_over_the_clean_face's_outermost_heavy_atom_ang": 1.3, "doubt": "Its energy was slow to settle, probably as electrons drifted into a level that the hole pulls down. So every functional's value may include some or all of that transfer, and a measured line may be split, or lie higher. ", "binding_energy_eV": {"r²SCAN": 293.65, "HSE06": 293.95, "PBEsol": 293.48}, "shifts": [{"from": "free EtCOOH's C bonded to 2 O and C", "eV": {"r²SCAN": -1.32, "HSE06": -1.24, "PBEsol": -1.39}, "initial-state_part_in_r²SCAN_eV": 0.62, "final-state_part_in_r²SCAN_eV": -1.94}], "in_r²SCAN": {"bader_charge_without_and_with_the_hole_e": [1.61, 0.48], "species'_gain_of_bader_electrons_with_the_hole": 0.28, "correction_for_the_hole's_images_already_included_eV": 2.52}}, {"line": "C 1s", "atom": "C3", "which_is": "C in C3H5O2, bonded to 2 H and 2 C", "atoms_like_it_with_itself": 1, "bond_lengths_ang": {"H": [1.09, 1.1], "C": [1.5, 1.52]}, "height_over_the_clean_face's_outermost_heavy_atom_ang": 2.6, "binding_energy_eV": {"r²SCAN": 290.34, "HSE06": 290.41, "PBEsol": 290.35}, "shifts": [{"from": "free EtCOOH's C bonded to 2 H and 2 C", "eV": {"r²SCAN": -1.09, "HSE06": -1.07, "PBEsol": -1.11}, "initial-state_part_in_r²SCAN_eV": 0.1, "final-state_part_in_r²SCAN_eV": -1.19}], "in_r²SCAN": {"bader_charge_without_and_with_the_hole_e": [0.06, -1.07], "species'_gain_of_bader_electrons_with_the_hole": 0.15, "correction_for_the_hole's_images_already_included_eV": 2.78}}, {"line": "C 1s", "atom": "C4", "which_is": "C in C3H5O2, bonded to 3 H and C", "atoms_like_it_with_itself": 1, "bond_lengths_ang": {"H": [1.09, 1.09, 1.09], "C": [1.52]}, "height_over_the_clean_face's_outermost_heavy_atom_ang": 2.9, "binding_energy_eV": {"r²SCAN": 290.08, "HSE06": 290.11, "PBEsol": 290.06}, "shifts": [{"from": "free EtCOOH's C bonded to 3 H and C", "eV": {"r²SCAN": -0.86, "HSE06": -0.84, "PBEsol": -0.89}, "initial-state_part_in_r²SCAN_eV": 0.23, "final-state_part_in_r²SCAN_eV": -1.09}], "in_r²SCAN": {"bader_charge_without_and_with_the_hole_e": [0.04, -1.1], "species'_gain_of_bader_electrons_with_the_hole": 0.11, "correction_for_the_hole's_images_already_included_eV": 2.84}}, {"line": "Zr 3d5/2", "atom": "Zr5", "which_is": "surface Zr bonded to 6 O, and to O of the species", "atoms_like_it_with_itself": 2, "bond_lengths_ang": {"O": [2.06, 2.13, 2.16, 2.18, 2.2, 2.22], "species O": [2.18]}, "height_over_the_clean_face's_outermost_heavy_atom_ang": -1.4, "binding_energy_eV": {"r²SCAN": 186.71, "HSE06": 186.75, "PBEsol": 186.39}, "shifts": [{"from": "the substrate's own line", "eV": {"r²SCAN": -0.03, "HSE06": -0.01, "PBEsol": -0.04}, "initial-state_part_in_r²SCAN_eV": -0.1, "final-state_part_in_r²SCAN_eV": 0.07}], "in_r²SCAN": {"bader_charge_without_and_with_the_hole_e": [2.65, 2.7], "range_of_the_like_atoms'_initial-state_shifts_from_this_one_eV": [0.0, 0.21], "correction_for_the_hole's_images_already_included_eV": 2.19}}, {"line": "O 1s", "atom": "O6", "which_is": "surface O bonded to H and 2 Zr", "atoms_like_it_with_itself": 1, "bond_lengths_ang": {"H": [0.96], "Zr": [2.18, 2.22]}, "height_over_the_clean_face's_outermost_heavy_atom_ang": 0.1, "binding_energy_eV": {"r²SCAN": 536.87, "HSE06": 536.91, "PBEsol": 536.9}, "shifts": [{"from": "the substrate's own line", "eV": {"r²SCAN": 1.73, "HSE06": 1.73, "PBEsol": 1.56}, "initial-state_part_in_r²SCAN_eV": 0.46, "final-state_part_in_r²SCAN_eV": 1.27}], "in_r²SCAN": {"bader_charge_without_and_with_the_hole_e": [-1.32, -0.8], "correction_for_the_hole's_images_already_included_eV": 2.3}}], "agreement_of_the_functionals": {"shifts_whose_sign_they_agree_on": 6, "shifts_whose_sign_they_disagree_on": 0, "other_shifts_within_0.1_eV_of_zero_in_one_or_more": 1, "their_mean_span": "0.08 eV, or 7% of the shifts' mean size"}, "clean_face's_top_atoms'_binding_energies_in_r²SCAN_eV": ["O bonded to 2 Zr, 0.0 Å deep: 534.21", "Zr bonded to 6 O, 1.4 Å deep: 186.75", "O bonded to 3 Zr, 0.4 Å deep: 534.88", "Zr bonded to 7 O, 1.4 Å deep: 186.50", "O bonded to 4 Zr, 2.1 Å deep: 535.05", "O bonded to 3 Zr, 0.9 Å deep: 534.73", "O bonded to 3 Zr, 2.5 Å deep: 534.99"], "structure": {"about": "In Å, with z along the outward normal. The atoms with lines are numbered, and the rest of the species and the slab's nearest atoms follow.", "cell_ang": [[11.97, 0.0, 0.0], [-4.981, 11.115, 0.0], [0.0, 0.0, 23.0]], "atoms": ["O1 0.00 0.00 0.00", "C2 1.20 0.02 0.39", "C3 1.50 0.69 1.69", "C4 2.98 0.90 1.97", "Zr5 2.30 -1.32 -2.28", "O6 0.64 -4.44 -0.82", "O 2.17 -0.51 -0.26", "H 3.13 1.39 2.93", "H 3.52 -0.05 1.99", "H 3.43 1.52 1.19", "H 1.02 0.09 2.47", "H 0.96 1.64 1.67", "H 1.14 -3.91 -0.19", "O 0.35 -1.95 -2.00", "O 3.55 0.22 -3.06", "O 2.70 -3.36 -2.86", "Zr -0.85 -0.09 -2.01", "Zr -1.01 -3.52 -1.91", "O 4.29 -1.81 -1.56", "O 1.08 0.50 -2.52", "O 1.93 -1.44 -4.47", "Zr 1.80 -5.34 -2.49", "O 0.01 -4.42 -3.39", "O 0.52 -6.91 -2.03", "O 4.26 2.06 -1.40", "O 1.26 2.85 -0.95", "O -1.49 2.05 -1.49", "O -2.14 -5.42 -1.45", "O -2.09 -1.73 -1.39", "O 3.56 -5.37 -1.38", "Zr 2.38 2.11 -2.42", "Zr 3.22 0.17 -5.21", "Zr 3.06 -3.26 -4.97", "Zr 5.40 0.14 -1.83", "Zr 4.80 -3.80 -2.09", "O 4.38 -1.70 -5.12"]}, "run_times": ["the ground state of a slab in VASP, in PBEsol and then r²SCAN and then HSE06, with its answer to a field (119 atoms): 3,346 s on 16 vCPUs (Intel Xeon).", "a core hole of a slab in VASP, in PBEsol and then r²SCAN and then HSE06, 6 runs (119 atoms): 1,506 to 2,273 s each on 16 vCPUs (AMD EPYC, Intel Xeon)."]}